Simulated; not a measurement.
{"formula": "CuAlSnSe4", "space_group": "I-4", "property": "point defect", "of": {"defect": "Si on Al's site"}, "method": {"name": "DD-RSH-CAM supercell at one k-point, with the atoms held where r²SCAN+rVV10 left them after a search in PBEsol, and corrected for its size", "program": "VASP 6.6.1, with our DFT code for the band gap and the permittivities, and pydefect 0.10.1 for the correction", "known_error": "Seventeen donors' levels were 0.19 eV from measured ones on average, but the six deeper than 0.1 eV were 0.4 off and the worst 1.7."}, "notes": ["Charges from +1 to −1 were calculated, in a supercell of 56 atoms whose images lie 11.1 Å apart. There, at one mean-value k-point, away from Γ, VASP relaxed eleven defect structures with PBEsol, and then, with r²SCAN+rVV10, the best at each charge that the defect held. A relaxation stops, often at its first step in the second functional, once it is predicted to gain under 4 meV more in the first or 8 meV in the second, and that gain is counted. One that runs out of steps may have up to 50 meV left. The size correction (after Kumagai and Oba) uses a static permittivity of 10.0 to 11.6 by axis.", "Only the nearest neighbours are listed, so longer bonds may be left out.", "The remaining notes are on the crystal's structure and ground state.", "r²SCAN+rVV10 puts Cu's and Ag's filled d levels too high, so such a compound's gap is typically 0.6 to 1.1 eV too narrow, and can close."], "values": {"host_band_gap_eV": 1.98, "stable_charges": [1, -1], "further_charges_may_be_stable": true, "transition_levels": [{"charges": "+1/-1", "above_valence_band_eV": 1.77, "below_conduction_band_eV": 0.21}]}, "structure": {"cell": {"a": 5.561, "c": 11.12}, "sites": [["Cu", "2a", 0, 0, 0], ["Al", "2b", 0, 0, 0.5], ["Sn", "2c", 0, 0.5, 0.25], ["Se", "8g", 0.2257, 0.2719, 0.6244]], "relaxed_in": "r²SCAN+rVV10", "starting_structure": "a calculated one from the Materials Project"}, "ground_state": {"method": "r²SCAN+rVV10", "program": "our DFT code", "energy_above_hull_meV_per_atom": 11, "magnetic_order": "none"}, "notes_on_the_results": {"notes": ["VASP then ran DD-RSH-CAM on three of the defect's structures and on the perfect cell, with the atoms held. Those are the states that were stable in r²SCAN or might become so, and the hybrid hasn't tested any other charge. The valence-band top is the perfect cell's highest level, moved by r²SCAN's step from its k-point to the true top, and the gap of 2.0 eV is DD-RSH-CAM's by our DFT code. These values leave out spin–orbit coupling, which narrows the ground state's gap by 0.04 eV. DD-RSH-CAM's share of exact exchange falls from 100% at short range to 12% at long range, which is the inverse of the crystal's electronic permittivity, and is half way between at 0.4 Å. In our tests DD-RSH-CAM gives Cu₂O its measured gap, but makes those of CuCl, CuBr and CuI 0.5 to 0.8 eV too wide.", "As the Fermi level rises through the gap, the defect's charge goes from +1 to −1. (+1/−1) lies 1.77 eV above the valence-band top and 0.21 eV below the conduction-band bottom. It takes more than one electron at once, but there the charge 0 lies 0.09 eV higher, so near that a negative U isn't shown.", "Counting from the valence-band top, the study from r²SCAN+rVV10's energies, in HSE06's gap of 1.6 eV, has (+1/−1) at 1.38 eV. That puts (+1/−1) 0.20 eV below HSE06's conduction-band bottom.", "At a charge of +1, it has 4 Se at 2.31 Å, where Al had 4 Se at 2.40 Å. At a charge of −1, it has 4 Se at 2.25 to 2.33 Å, where Al had 4 Se at 2.40 Å."]}, "run_times": {"this_property": ["Our DFT code, r²SCAN DFPT permittivity and Born charges with their ground state (7 atoms, 128 k-points, 432-point k-mesh for the density and further k-points of its own for the field's response): 56 s on 16 vCPUs (AMD EPYC).", "Our DFT code, RPA@r²SCAN dielectric matrix at one q-point with its ground state (7 atoms, 4 k-points, 717 empty bands, 150 eV screening cutoff): 18 s on 16 vCPUs (Intel Xeon).", "Our DFT code, DD-RSH-CAM single point (7 atoms, 5×5×5 k-mesh): 1.7 min on 16 vCPUs (Intel Xeon).", "Our DFT code, DD-RSH-CAM's screened stand-in single point with band energies (7 atoms, 5×5×5 k-mesh, bands at 2 k-points): 1.9 min on 16 vCPUs (Intel Xeon).", "Our DFT code, r²SCAN single point, 2 runs (7 atoms): 9 s (4×4×4 k-mesh) and 14 s (245 k-points) on 4 vCPUs (AMD EPYC).", "Our DFT code, r²SCAN single point with band energies, 2 runs (7 atoms, 128 k-points): 9 s (bands at 3 k-points) and 23 s (bands at 126 k-points) on 4 vCPUs (AMD EPYC).", "Our DFT code, HSE06 single point with band energies (7 atoms, 5×5×5 k-mesh, bands at 2 k-points): 74 s on 16 vCPUs (Intel Xeon).", "Our DFT code, r²SCAN single point with band energies (7 atoms, 128 k-points, bands at 4 k-points): 13 s on 4 vCPUs (Intel Xeon).", "Our DFT code, r²SCAN DFPT Γ-point phonons, permittivity and Born charges with their ground state (7 atoms, 128 k-points, 432-point k-mesh for the density and further k-points of its own for the field's response): 2.2 min on 16 vCPUs (Intel Xeon).", "pydefect, finite-size charge corrections, 12 runs: 2 to 3 s each on 4 vCPUs (AMD EPYC), summing to 28 s.", "Its runs, timed or not, include those on the perfect crystal, and the semilocal search for the defect's structures."]}}